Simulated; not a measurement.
{"reaction": "[Pb(NH₃)₂(H₂O)₃]²⁺ + NH₃ ⇌ [Pb(NH₃)₃(H₂O)₂]²⁺ + H₂O", "what": "Binding of NH₃, to give Pb(II) with 3 × ammonia, at a net charge of +2", "ligand": {"name": "ammonia", "as_a_neutral_molecule": "NH₃", "SMILES_without_its_movable_protons,_and_with_its_donors_numbered": "[NH3:1]"}, "about": "An equilibrium in water at 25 °C and infinite dilution, of the sort that decides what wet etches, cleans and polishes dissolve and keep in solution. A complex here has one central atom, and is given in its lowest form found, with whatever number of bound waters that has. Ions and ligands are crossed to fill series, so many of these species would really precipitate, polymerise or react further, or form too slowly to be seen, and none of that is considered.", "series": ["Binding of NH₃, to give M(II) with 3 × ammonia, at a net charge of +2", "Binding of L, with a charge of 0, to give Pb(II) with 3 × L, at a net charge of +2", "Binding of NH₃, to give Pb(II) with n × ammonia, at a net charge of +2"], "method": {"solvent": "There are two models of the water, both inside a continuum. The fuller one gives each solute 12 explicit outer waters, beyond any that are bound to its centre. The other has no outer waters. The continuum has no hydrogen bonds, and hydrates small or highly charged ions too weakly, so without outer waters a reaction that neutralises charge is often too favourable by many powers of ten.", "structures": "The learned potential OrbMol-v2, with a cheap continuum and corrections from DFT, searched the number of bound waters, the donors, the protons' places, the shape and the conformation. The lowest forms were then relaxed in B3LYP-D4 by PySCF, in C-PCM water with SMD's radii, with def2-SVP on H to F, def2-TZVP on heavier atoms (less the main groups' f functions), and diffuse functions on N, chalcogens and halogens. They were ranked by their free energy in ωB97M-V, the main method, less 8 kJ/mol for each bound water, which is our estimate of its gain from outer waters. The lowest was given outer waters, as were any close second and any likely form with one or two more bound waters, which may last only among outer ones. The lowest of those was then taken, by that method and the potential's vibrations, or by DFT's own where those were in doubt. It's used in every method. The model with no outer waters uses the form from which that cluster was begun, which needn't be its own lowest. Except under its clusters, a species is described below as it is with no outer waters.", "outer_waters": "The learned potential searched about 250 arrangements of the outer waters on that form, and B3LYP-D4 relaxed the whole of the likeliest cluster in which the solute keeps its protons and ligands. Its vibrations are from one-sided differences of DFT's forces, less the potential's estimate of their anharmonic error. A solute X has the chemical potential of X(H₂O)₁₂, less that of (H₂O)₁₂ at a twelfth of the liquid's concentration. One minimum so stands for the liquid's many arrangements. Bound waters may come off as it relaxes, which leaves more than 12 outer ones, and those further ones are subtracted at water's own chemical potential. The solute's conformation isn't searched again among the waters, so it may keep an inner hydrogen bond that they would really open. A free ligand, or an ion with only water's ligands, usually has the mean of two or three independent searches. Any CCSD(T) value with outer waters is ωB97M-V's, plus what CCSD(T) changes in the reaction without them, in which each proton is for this counted as H₃O⁺ less H₂O. There is none if a species has another form among the waters.", "free_energies": "All methods share the terms for nuclear motion: a rigid rotor with B3LYP-D4's unscaled harmonic vibrations, from differences of its forces, with Grimme's free-rotor entropy for modes under about 100 cm⁻¹. Small imaginary wavenumbers, which waters' nearly free turns often give, count as real. The terms include the spin's multiplicity and the symmetry number, which for a complex and its clusters is that of its donors on the nearest ideal polyhedron, halved if it's chiral and its ligand isn't. A linear complex has the whole molecule's, if that is larger. Other forms, conformers and orbital degeneracy aren't counted. Solutes are at 1 mol/L, and water is the pure liquid.", "energies": "Final energies are single points by PySCF, in the def2-TZVPD basis with density fitting, in SMD's continuum of water at 25 °C, with SMD18's radii for Br and I and at least 2 Å for each metal. Elements past Kr have def2's scalar-relativistic core potentials, and there is no other relativity, no spin–orbit coupling and no counterpoise correction. The second continuum is C-PCM, with 1.2 times the van der Waals radii (1.32 Å for H, and at least 2.4 Å for metals) and no surface tensions. The values in a vacuum are on the same structures. There most ions with two or more negative charges don't bind their last electrons, which only the basis holds in. CCSD(T) is a composite estimate of its basis limit in a vacuum, with ωB97M-V's solvation energy added: Hartree–Fock in quadruple zeta, MP2's correlation extrapolated from triple and quadruple zeta (both by PySCF), and Psi4's DLPNO-CCSD(T) less its local MP2 in triple zeta, with its normal cut-offs, but for a tight one on pairs and looser ones on triples. The bases are jun-cc-pV(n+d)Z for H, B to F and Al to Cl, cc-pwCVnZ for the d block, and aug-cc-pwCVnZ less its highest diffuse shell for the heavier p block, with core potentials from Cu on. The d block's outer cores and the heavier p block's d shells are correlated, and other cores are frozen. On 14 small reactions of ours, the local approximation was 0.014 eV (0.6% of their mean size) from canonical CCSD(T) on average, and at most 0.04 eV (3%), and bound every complex a little too weakly.", "water": "With outer waters, a water molecule's chemical potential is the step from (H₂O)₁₂ to (H₂O)₁₃, by the means of about 16 searches of each. Without them, it's that of one molecule in the continuum, at 55.34 mol/L.", "properties": "Charges, spins and Wiberg's bond orders are of ωB97M-V's orbitals in SMD, in intrinsic atomic orbitals that are built on the free atoms' Hartree–Fock orbitals. The frontier levels are that calculation's too, where the lowest empty one is often a diffuse state, and the dipole is about the centre of mass.", "tests": "Of 464 species that were searched again with twice the starts, 13 came out over 14 kJ/mol lower with outer waters, which is 2.5 powers of ten in a constant, and 13 as much higher. The largest fall was 25 kJ/mol. Of 925 searches of outer waters on ions that had several, 1 ended over 25 kJ/mol above their middle one, or the lower of two. Such a stray is left out, but wouldn't be noticed in a complex with a ligand, which nearly always has only one. In 189 reactions with no outer waters, ωB97M-V/def2-QZVPPD was 2.9 kJ/mol from the main method on average (4.2% of their free energies' mean size). In 189 reactions with no outer waters, ωB97M-V by Psi4 was 0.9 kJ/mol from the main method on average (1.3% of their free energies' mean size).", "runs": "The runs below include those on rival forms, whose warnings needn't apply to the forms that are used."}, "results": [{"model": "with 12 outer waters", "equation": "[Pb(NH₃)₂(H₂O)₃]²⁺ + NH₃ ⇌ [Pb(NH₃)₃(H₂O)₂]²⁺ + H₂O", "known_error": "Against 553 binding constants that were measured, or follow from measured constants, ωB97M-V's values with 12 outer waters were 2.5 powers of ten off on average (50% of their mean size), with a mean error of +1.8. The other methods' average misses were: PBE0-D3(BJ) 3.3, r²SCAN-D4 2.9, CCSD(T) 2.5 (on 131). Between like-charged cases that differ only in the ion or the ligand, the 2741 changes were off by 67% of their measured mean size, and 92% of the 1754 of a power of ten or more had the right sign. Within one oxidation state, the 2708 changes were off by 67% of their measured mean size, and 92% of the 1736 of a power of ten or more had the right sign. The check of ωB97M-V, whose marks were 2 powers of ten, 50% and 85%, was missed. For the 270 with a ligand that we class, like this one, as binding by one donor, the mean error was +0.3, with a standard deviation of 1.9. For the 78 with this case's charges, the mean error was +2.4, with a standard deviation of 1.8. For the 24 with this ion, the mean error was +0.6, with a standard deviation of 2.6. For the 23 with this ligand, the mean error was +1.3, with a standard deviation of 1.1.", "scatter": "Independent searches of one solute's outer waters scatter by about 6 kJ/mol, which here is a standard deviation of about 1.5 in the value.", "log₁₀ K of binding": {"ωB97M-V": 0.5, "PBE0-D3(BJ)": 1.2, "r²SCAN-D4": 0.3}, "agreement": "The 3 methods agree in sign, and span 0.9. They share the structures and the model of the water, whose errors aren't in that spread."}, {"model": "with no outer waters", "equation": "[Pb(NH₃)₂(H₂O)₂]²⁺ + NH₃ ⇌ [Pb(NH₃)₃(H₂O)₂]²⁺", "known_error": "Against 553 binding constants that were measured, or follow from measured constants, ωB97M-V's values with no outer waters were 9.3 powers of ten off on average (185% of their mean size), with a mean error of +9.3. The other methods' average misses were: PBE0-D3(BJ) 10.0, r²SCAN-D4 10.1, LC-ωPBE-D3(BJ) 10.4, CCSD(T) 9.1 (on 188). Between like-charged cases that differ only in the ion or the ligand, the 2741 changes were off by 121% of their measured mean size, and 93% of the 1754 of a power of ten or more had the right sign. Within one oxidation state, the 2708 changes were off by 120% of their measured mean size, and 93% of the 1736 of a power of ten or more had the right sign. The check of ωB97M-V, whose marks were 2 powers of ten, 50% and 85%, was missed. For the 270 with a ligand that we class, like this one, as binding by one donor, the mean error was +6.9, with a standard deviation of 5.1. For the 78 with this case's charges, the mean error was +4.3, with a standard deviation of 3.5. For the 24 with this ion, the mean error was +7.2, with a standard deviation of 5.2. For the 23 with this ligand, the mean error was +3.0, with a standard deviation of 1.5.", "log₁₀ K of binding": {"ωB97M-V": 1.6, "PBE0-D3(BJ)": 2.3, "r²SCAN-D4": 2.1, "LC-ωPBE-D3(BJ)": 2.0, "CCSD(T)": 1.5}, "agreement": "The 5 methods agree in sign, and span 0.8, or 50% of ωB97M-V's value. They share the structures and the model of the water, whose errors aren't in that spread.", "in_another_continuum": {"ωB97M-V in C-PCM": 4.5}}], "free_energy's_parts_kJ_per_mol": {"ωB97M-V energy in a vacuum": -113.6, "ωB97M-V SMD solvation": 73.2, "B3LYP-D4 nuclear motion, with spin and symmetry": 31.1, "total with no outer waters": -9.3, "ωB97M-V change to the model with outer waters": 6.2, "total with 12 outer waters": -3.1}, "species": [{"species": "[Pb(NH₃)₂(H₂O)₂]²⁺", "spin": "singlet", "coordination_number": 4, "shape": "distorted seesaw", "opposite_each_other": ["H₂O and H₂O"], "bonds_to_the_centre": [{"donor": "NH₃", "B3LYP-D4_lengths_Å": [2.465, 2.467], "ωB97M-V_bond_orders": [0.41, 0.41]}, {"donor": "H₂O", "B3LYP-D4_lengths_Å": [2.602, 2.608], "ωB97M-V_bond_orders": [0.21, 0.21]}], "ωB97M-V_charges_e": {"Pb": 1.3, "NH₃, on average": 0.23, "H₂O, on average": 0.11}, "most_positive_proton": {"on": "O", "ωB97M-V_charge_e": 0.427, "B3LYP-D4_bond_length_Å": 0.971}, "ωB97M-V_levels_eV": {"highest filled": -10.579, "lowest empty": 0.589}, "ωB97M-V_dipole_D": 7.37, "ωB97M-V_SMD_solvation_energy_kJ_per_mol": -922.1, "CCSD_T1_diagnostic": 0.0108, "B3LYP-D4_zero_point_energy_kJ_per_mol": 320.1, "symmetry_number": 2, "searched": {"relaxations by the learned potential": 352, "constitutions ranked by DFT": 19, "forms that DFT began to relax": 11}, "other_forms": [{"form": "[Pb(NH₃)₂(H₂O)]²⁺", "spin": "singlet", "shape": "trigonal pyramidal", "donors": {"NH₃": 2, "H₂O": 1}, "free_energy_above_it_with_no_outer_waters_kJ_per_mol": {"ωB97M-V": 2.4, "PBE0-D3(BJ)": 1.8, "r²SCAN-D4": 5.0, "LC-ωPBE-D3(BJ)": 0.2}}], "forms_compared_with_outer_waters": {"about": "Each is from its own search, and as DFT left it. Their free energies are by ωB97M-V and B3LYP-D4's vibrations, since the learned potential's were in doubt here.", "forms": [{"form": "[Pb(NH₃)₂(H₂O)₃]²⁺", "spin": "singlet", "shape": "square pyramidal", "donors": {"NH₃": 2, "H₂O": 3}, "free_energy_kJ_per_mol": 0}, {"form": "[Pb(NH₃)₂(H₂O)₂]²⁺", "spin": "singlet", "shape": "seesaw", "donors": {"NH₃": 2, "H₂O": 2}, "free_energy_kJ_per_mol": 10}]}, "its_clusters_with_outer_waters": [{"its_form_in_this_cluster": {"form": "[Pb(NH₃)₂(H₂O)₃]²⁺", "spin": "singlet", "shape": "square pyramidal", "donors": {"NH₃": 2, "H₂O": 3}}, "hydrogen_bonds_given_to_the_outer_waters": 8, "hydrogen_bonds_taken_from_them": 1, "ωB97M-V_charge_on_them_e": 0.36, "B3LYP-D4_bonds_to_the_centre_Å": {"NH₃": [2.452, 2.544], "H₂O": [2.588, 2.639, 2.819]}, "ωB97M-V_chemical_potential_less_that_with_no_outer_waters_kJ_per_mol": -2.7}]}, {"species": "NH₃", "spin": "singlet", "most_positive_proton": {"on": "N", "ωB97M-V_charge_e": 0.304, "B3LYP-D4_bond_length_Å": 1.023}, "ωB97M-V_most_negative_donor's_charge_e": -0.91, "ωB97M-V_levels_eV": {"highest filled": -10.225, "lowest empty": 1.528}, "ωB97M-V_dipole_D": 2.06, "ωB97M-V_SMD_solvation_energy_kJ_per_mol": -13.8, "CCSD_T1_diagnostic": 0.0081, "B3LYP-D4_zero_point_energy_kJ_per_mol": 88.7, "symmetry_number": 3, "searched": {"relaxations by the learned potential": 88, "constitutions ranked by DFT": 1, "forms that DFT began to relax": 1}, "its_clusters_with_outer_waters": [{"hydrogen_bonds_given_to_the_outer_waters": 0, "hydrogen_bonds_taken_from_them": 1, "ωB97M-V_charge_on_them_e": -0.11, "ωB97M-V_chemical_potential_less_that_with_no_outer_waters_kJ_per_mol": 13.4}, {"hydrogen_bonds_given_to_the_outer_waters": 0, "hydrogen_bonds_taken_from_them": 1, "ωB97M-V_charge_on_them_e": -0.12, "ωB97M-V_chemical_potential_less_that_with_no_outer_waters_kJ_per_mol": 7.4}, {"hydrogen_bonds_given_to_the_outer_waters": 1, "hydrogen_bonds_taken_from_them": 1, "ωB97M-V_charge_on_them_e": -0.1, "ωB97M-V_chemical_potential_less_that_with_no_outer_waters_kJ_per_mol": 12.0}]}, {"species": "[Pb(NH₃)₃(H₂O)₂]²⁺", "spin": "singlet", "coordination_number": 5, "shape": "irregular, and nearest to square pyramidal", "bonds_to_the_centre": [{"donor": "NH₃", "B3LYP-D4_lengths_Å": [2.475, 2.533, 2.534], "ωB97M-V_bond_orders": [0.4, 0.36, 0.35]}, {"donor": "H₂O", "B3LYP-D4_lengths_Å": [2.811, 2.815], "ωB97M-V_bond_orders": [0.14, 0.14]}], "ωB97M-V_charges_e": {"Pb": 1.21, "NH₃, on average": 0.21, "H₂O, on average": 0.08}, "most_positive_proton": {"on": "O", "ωB97M-V_charge_e": 0.419, "B3LYP-D4_bond_length_Å": 0.97}, "ωB97M-V_levels_eV": {"highest filled": -10.142, "lowest empty": 0.57}, "ωB97M-V_dipole_D": 8.91, "ωB97M-V_SMD_solvation_energy_kJ_per_mol": -862.7, "CCSD_T1_diagnostic": 0.0105, "B3LYP-D4_zero_point_energy_kJ_per_mol": 414.7, "symmetry_number": 1, "searched": {"relaxations by the learned potential": 352, "constitutions ranked by DFT": 15, "forms that DFT began to relax": 12}, "other_forms": [{"form": "[Pb(NH₃)₃(H₂O)]²⁺", "spin": "singlet", "shape": "seesaw", "donors": {"NH₃": 3, "H₂O": 1}, "free_energy_above_it_with_no_outer_waters_kJ_per_mol": {"ωB97M-V": -5.1, "PBE0-D3(BJ)": -5.9, "r²SCAN-D4": -4.2, "LC-ωPBE-D3(BJ)": -7.2}}, {"form": "[Pb(NH₃)₃]²⁺", "spin": "singlet", "shape": "trigonal pyramidal", "donors": {"NH₃": 3}, "free_energy_above_it_with_no_outer_waters_kJ_per_mol": {"ωB97M-V": -7.5, "PBE0-D3(BJ)": -9.5, "r²SCAN-D4": -5.1, "LC-ωPBE-D3(BJ)": -12.3}}], "B3LYP-D4_harmonic_wavenumbers_cm⁻¹": "20 38 50 58 63 71 72 86 87 110 113 123 141 147 252 263 267 269 289 310 318 470 486 489 523 555 558 1150 1153 1176 1574 1576 1578 1579 1580 1582 1584 1584 3450 3450 3451 3569 3570 3571 3573 3574 3574 3762 3763 3841 3842", "B3LYP-D4_atoms_Å": "Pb 0.000 0.000 0.000; N -0.170 -1.085 2.283; H 0.334 -1.975 2.312; H 0.210 -0.499 3.031; H -1.146 -1.283 2.519; N 2.426 -0.085 0.725; H 3.032 0.362 0.031; H 2.749 -1.051 0.829; H 2.593 0.384 1.619; N 0.016 2.068 1.359; H -0.563 2.784 0.913; H 0.957 2.459 1.458; H -0.356 1.921 2.301; O 1.309 1.910 -1.601; O -2.675 0.359 0.788; H 0.672 2.365 -2.176; H 1.740 2.626 -1.107; H -2.785 0.836 1.626; H -3.151 0.899 0.138", "forms_compared_with_outer_waters": {"about": "Each is from its own search, and as DFT left it. Their free energies are by ωB97M-V and the learned potential's vibrations, and are unsure by about 10 kJ/mol. ", "forms": [{"form": "[Pb(NH₃)₃(H₂O)₂]²⁺", "spin": "singlet", "shape": "square pyramidal", "donors": {"NH₃": 3, "H₂O": 2}, "free_energy_kJ_per_mol": 0}, {"form": "[Pb(NH₃)₃(H₂O)]²⁺", "spin": "singlet", "shape": "seesaw", "donors": {"NH₃": 3, "H₂O": 1}, "free_energy_kJ_per_mol": 4}]}, "its_clusters_with_outer_waters": [{"hydrogen_bonds_given_to_the_outer_waters": 5, "hydrogen_bonds_taken_from_them": 2, "ωB97M-V_charge_on_them_e": 0.2, "B3LYP-D4_bonds_to_the_centre_Å": {"NH₃": [2.457, 2.529, 2.563], "H₂O": [2.724, 2.845]}, "ωB97M-V_chemical_potential_less_that_with_no_outer_waters_kJ_per_mol": 14.5}], "the_first_cluster's_B3LYP-D4_atoms_Å": "Pb 0.000 0.000 0.000; N -1.086 -1.481 1.788; H -1.098 -2.466 1.511; H -0.605 -1.427 2.690; H -2.056 -1.197 1.946; N 1.996 -1.184 1.005; H 2.878 -0.771 0.693; H 2.004 -2.164 0.711; H 2.008 -1.176 2.026; N 0.167 1.464 1.966; H 0.309 2.428 1.661; H 0.949 1.213 2.586; H -0.693 1.443 2.516; O 2.029 1.728 -0.564; O -2.629 1.049 0.292; H 1.553 2.572 -0.769; H 2.599 1.907 0.222; H -2.719 1.047 1.273; H -2.414 1.987 0.078; O 3.710 1.975 1.585; H 3.314 1.611 2.420; H 4.111 2.824 1.823; O 2.533 0.837 3.739; H 2.621 1.309 4.580; H 2.946 -0.055 3.884; O 5.210 0.058 0.236; H 4.740 0.766 0.734; H 4.685 -0.044 -0.591; O -5.338 0.723 -0.066; H -5.519 -0.151 -0.443; H -4.351 0.799 -0.046; O -1.891 3.702 0.019; H -2.537 4.292 -0.397; H -1.982 3.854 0.997; O -5.720 0.991 2.645; H -5.680 0.832 1.668; H -6.130 0.195 3.018; O 3.689 -1.595 4.036; H 3.044 -2.316 4.098; H 4.243 -1.809 3.241; O 5.271 -2.115 1.869; H 5.228 -1.349 1.236; H 4.928 -2.872 1.371; O 0.588 3.965 -1.126; H 0.987 4.789 -0.809; H -0.292 3.915 -0.677; O -2.234 3.872 2.705; H -2.504 2.948 2.917; H -1.420 4.020 3.210; O 3.530 -0.032 -2.008; H 2.918 0.623 -1.590; H 3.022 -0.856 -2.049; O -3.052 1.247 3.028; H -2.712 0.650 3.711; H -4.038 1.119 3.011"}], "run_times": ["a search by a learned potential (OrbMol-v2, with a cheap continuum), with single points by B3LYP-D4 in C-PCM water in PySCF, 4 runs (3 to 22 atoms): 18 to 369 s each on 8 vCPUs (AMD EPYC, Intel Xeon).", "relaxation of the likeliest forms by B3LYP-D4 in C-PCM water, in PySCF, 4 runs (21 to 25 atoms): 324 to 648 s each on 8 vCPUs (AMD EPYC).", "a search by a learned potential (OrbMol-v2, with a cheap continuum), with single points and forces by B3LYP-D4 in C-PCM water in PySCF, 2 runs (24 to 25 atoms): 342 to 475 s each on 8 vCPUs (AMD EPYC, Intel Xeon).", "relaxation of the likeliest forms by B3LYP-D4 in C-PCM water, in PySCF, 2 runs (3 to 4 atoms): 17 to 23 s each on 4 vCPUs (AMD EPYC).", "vibrations by B3LYP-D4 in C-PCM water, in PySCF, 5 runs (3 to 15 atoms): 5 to 380 s each on 4 vCPUs (AMD EPYC).", "def2-TZVPD single points in PySCF, in four functionals in SMD water, and in ωB97M-V also in C-PCM and a vacuum, 10 runs (3 to 22 atoms): 11 to 332 s each on 4 vCPUs (AMD EPYC, Intel Xeon).", "a search for forms with more bound waters by a learned potential (OrbMol-v2, with a cheap continuum), with single points by B3LYP-D4 in C-PCM water in PySCF, 2 runs (21 to 25 atoms): 70 to 91 s each on 8 vCPUs (AMD EPYC, Intel Xeon).", "a search of outer waters by a learned potential (OrbMol-v2, with a cheap continuum), 9 runs (40 to 58 atoms): 514 to 1,495 s each on 32 vCPUs (AMD EPYC, Intel Xeon).", "relaxation with outer waters by B3LYP-D4 in C-PCM water, in PySCF, 9 runs (40 to 58 atoms): 252 to 1,124 s each on 16 vCPUs (AMD EPYC, Intel Xeon).", "def2-TZVPD single points in PySCF, in three functionals in SMD water, 6 runs (48 to 58 atoms): 681 to 1,130 s each on 16 vCPUs (AMD EPYC, Intel Xeon).", "vibrations with outer waters by B3LYP-D4 in C-PCM water, in PySCF, 10 runs (40 to 55 atoms): 763 to 3,786 s each on 32 vCPUs (AMD EPYC, Intel Xeon).", "def2-TZVPD single points in PySCF, in three functionals in SMD water, 3 runs (40 atoms): 663 to 699 s each on 8 vCPUs (AMD EPYC).", "vibrations by B3LYP-D4 in C-PCM water, in PySCF, 2 runs (16 to 19 atoms): 163 to 283 s each on 16 vCPUs (AMD EPYC)."]}